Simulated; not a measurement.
{"material": "amorphous Ti₀.₇Y₀.₃O₁.₈₅ on GaN", "family": "amorphous insulators on GaN and silicon carbide", "design": {"channel": "GaN", "host": "Ti", "guest": "Y", "share": 0.3, "nitrogen": 0}, "what": "one cell of amorphous Ti₀.₇Y₀.₃O₁.₈₅", "formula": "Ti24Y10O63", "method": "Quenched from the melt with the learned potential PET-MAD, which also gave the vibrations, and relaxed with its cell in r²SCAN (our DFT code). The gap with vibrations is from one snapshot, so its difference from the gap at rest is noisy. A gap is at Γ. It passes over one filled level for every 20 anions, and up to as many empty ones that are spread over fewer than ten atoms. The number of empty levels that are passed over is 2 in r²SCAN, 2 in HSE06, and in dielectric-dependent PBE0 2 at rest and 3 in the snapshot. So those four gaps may not all end on the same level. With 2 empty levels passed over in each, and the same filled ones, the gaps would be 3.59, 4.80, 5.33 and 4.88 eV. Our DFT code is version 0.2.0, and VASP is version 6.6.1, in our patched build r10. PET-MAD gives forces in two ways, as the gradient of its energy and by a quicker direct prediction, which needn't agree with it. This cell was quenched with the gradient, and the glasses in the method's own check against measurements with the direct forces. The optical permittivity is from r²SCAN in VASP.", "check_against_measurements": {"summary": "Barriers for holes were compared with 18 photoemission values from three groups, mostly of simple oxides on GaN. A change of insulator within one group's values was 0.63 eV off, against 1.03 eV for predicting no change, but among the metal oxides alone it was hardly better than predicting no change. Barriers for electrons failed the same check (1.6 eV off, no better than no change), and oxynitrides, the interface's own dipole and the other properties are unchecked.", "properties": {"barrier for holes": {"bar": "missed, with an error in a change of 0.63 eV, where 0.5 was allowed and predicting no change gives 1.03", "least_change_taken_as_resolved": "0.65 eV"}}, "failed": {"barrier for electrons": "an error in a change of 1.63 eV, against a bar of 0.50 and 1.60 for predicting no change"}}, "known_limit": "Against 12 measured cases on GaN and SiC, ten of this method's conduction edges were within about 0.8 eV, as often high as low. MgO's was about 3 eV too low, and that of an oxide of Al and Ti 1.5 eV too high. So a change in the barrier for electrons between insulators was no better than predicting none.", "caveats": ["By our own rule, a cell is partly crystallised if its cations' strongest Bragg peak is over half a perfect crystal's. Glassy ones have 0.15 to 0.4 of it, and some lie between.", "The hybrid's gaps of these glasses can miss those of real films by about 2 eV either way. Silica's is 9.9 eV against a measured 8.9 (Afanas'ev and Stesmans, 2000), and MgO's barriers on GaN are 2.3 eV for holes and 0.1 for electrons, against a measured 1.2 and 2.8 (Supardan and colleagues, 2019)."], "quench_ps": 15.0, "partly_crystallised": false, "density_g_cm3": 4.034, "optical_permittivity_zz": 4.439, "gap_ev": {"r2scan": 3.587, "hse06": 4.8, "dielectric_dependent_pbe0": 5.327, "dielectric_dependent_pbe0_with_vibrations": 4.968}, "cations": {"Ti": {"anions_around": 5.417, "median_bond_angstrom": 1.924}, "Y": {"anions_around": 7.0, "median_bond_angstrom": 2.334}}, "largest_force_left_ev_angstrom": 0.046, "structure_from_learned_potential": {"lattice_angstrom": [[10.809, 0.0, 0.0], [0.0, 10.809, 0.0], [0.0, 0.0, 10.809]], "sites_fractional": [["Ti", 0.3941, 0.5248, 0.9271], ["O", 0.6169, 0.6976, 0.202], ["Ti", 0.1203, 0.3807, 0.3306], ["O", 0.5916, 0.9034, 0.1017], ["O", 0.3276, 0.3624, 0.9682], ["O", 0.0349, 0.9461, 0.7957], ["Ti", 0.3632, 0.1114, 0.6731], ["Ti", 0.4544, 0.9812, 0.2065], ["Ti", 0.1691, 0.3891, 0.0694], ["Ti", 0.1793, 0.5851, 0.6832], ["Ti", 0.6934, 0.8422, 0.2552], ["Y", 0.5883, 0.2956, 0.6995], ["Y", 0.4448, 0.256, 0.1048], ["O", 0.2356, 0.4811, 0.2251], ["O", 0.9844, 0.8421, 0.499], ["O", 0.1584, 0.9355, 0.011], ["O", 0.5795, 0.9467, 0.3284], ["O", 0.3645, 0.8079, 0.1201], ["Ti", 0.9183, 0.0631, 0.2312], ["O", 0.5414, 0.8731, 0.8699], ["O", 0.3269, 0.5129, 0.5375], ["O", 0.7738, 0.8341, 0.6906], ["O", 0.3805, 0.2936, 0.6864], ["O", 0.0408, 0.2294, 0.372], ["Y", 0.061, 0.6877, 0.3702], ["O", 0.2143, 0.5743, 0.0125], ["Ti", 0.5584, 0.0348, 0.9395], ["O", 0.2216, 0.1675, 0.7946], ["O", 0.7529, 0.1586, 0.5891], ["Y", 0.083, 0.7497, 0.9247], ["O", 0.4509, 0.1386, 0.2795], ["O", 0.3315, 0.9567, 0.749], ["O", 0.4928, 0.576, 0.3906], ["O", 0.2544, 0.0646, 0.5471], ["O", 0.7385, 0.7959, 0.4111], ["Ti", 0.596, 0.5257, 0.2515], ["O", 0.535, 0.3098, 0.4871], ["O", 0.7437, 0.3318, 0.8639], ["O", 0.4453, 0.5798, 0.1027], ["O", 0.884, 0.493, 0.9945], ["Ti", 0.8374, 0.7775, 0.5405], ["O", 0.4924, 0.3889, 0.2561], ["O", 0.0425, 0.6043, 0.7751], ["O", 0.8334, 0.9249, 0.2017], ["Ti", 0.7845, 0.1863, 0.9637], ["O", 0.2757, 0.3165, 0.3977], ["O", 0.1243, 0.7405, 0.1594], ["Ti", 0.8702, 0.4957, 0.1661], ["O", 0.2161, 0.2464, 0.1466], ["O", 0.8985, 0.3544, 0.5702], ["Y", 0.0865, 0.111, 0.9278], ["O", 0.2279, 0.7499, 0.7733], ["O", 0.8793, 0.6181, 0.5314], ["O", 0.0956, 0.3394, 0.9243], ["O", 0.6729, 0.4631, 0.6079], ["O", 0.921, 0.1862, 0.8375], ["O", 0.4193, 0.6938, 0.9032], ["Ti", 0.5201, 0.7531, 0.0407], ["O", 0.9097, 0.6361, 0.2279], ["O", 0.0782, 0.9992, 0.2512], ["O", 0.018, 0.4011, 0.1799], ["O", 0.433, 0.7538, 0.6101], ["Ti", 0.2869, 0.6319, 0.1636], ["O", 0.4196, 0.0575, 0.0538], ["Ti", 0.2474, 0.3354, 0.7868], ["Ti", 0.3618, 0.6625, 0.4802], ["Y", 0.946, 0.4128, 0.7944], ["O", 0.3059, 0.9518, 0.2865], ["Ti", 0.3984, 0.8054, 0.7667], ["Y", 0.1445, 0.9104, 0.635], ["O", 0.6886, 0.4668, 0.1106], ["Ti", 0.1951, 0.8909, 0.1629], ["O", 0.7346, 0.0416, 0.8921], ["Ti", 0.4202, 0.4051, 0.4231], ["O", 0.5418, 0.4526, 0.8824], ["Ti", 0.7062, 0.4936, 0.9375], ["O", 0.5077, 0.0934, 0.5961], ["O", 0.1846, 0.7026, 0.5503], ["Ti", 0.7927, 0.4737, 0.5057], ["O", 0.9915, 0.0834, 0.5793], ["O", 0.1309, 0.4047, 0.6855], ["O", 0.3081, 0.5165, 0.7818], ["O", 0.7437, 0.4722, 0.3352], ["O", 0.8838, 0.7829, 0.9271], ["O", 0.2744, 0.6957, 0.3328], ["Y", 0.8562, 0.0276, 0.7262], ["O", 0.8168, 0.1305, 0.3547], ["O", 0.7864, 0.5764, 0.7987], ["O", 0.6355, 0.1824, 0.0492], ["Ti", 0.9077, 0.195, 0.4989], ["Y", 0.2278, 0.1238, 0.3571], ["Ti", 0.7596, 0.7367, 0.8418], ["O", 0.9123, 0.1468, 0.0823], ["O", 0.5042, 0.1419, 0.8314], ["O", 0.6553, 0.6684, 0.9649], ["O", 0.0625, 0.496, 0.4217], ["Y", 0.611, 0.1255, 0.4299]]}, "structure_after_r2scan": {"lattice_angstrom": [[10.683, 0.18, -0.048], [0.18, 10.954, -0.055], [-0.048, -0.055, 10.716]], "sites_fractional": [["Ti", 0.3943, 0.5265, 0.9259], ["O", 0.6104, 0.696, 0.2065], ["Ti", 0.1172, 0.3859, 0.3334], ["O", 0.5942, 0.8974, 0.1035], ["O", 0.3288, 0.3656, 0.9679], ["O", 0.0409, 0.9411, 0.7976], ["Ti", 0.3676, 0.1101, 0.6778], ["Ti", 0.4592, 0.9847, 0.2093], ["Ti", 0.1688, 0.3868, 0.0685], ["Ti", 0.1765, 0.5868, 0.6798], ["Ti", 0.6972, 0.8348, 0.2557], ["Y", 0.591, 0.295, 0.7], ["Y", 0.4478, 0.2524, 0.1018], ["O", 0.2322, 0.4799, 0.2198], ["O", 0.974, 0.8385, 0.5098], ["O", 0.1574, 0.9418, 0.0191], ["O", 0.589, 0.9493, 0.3296], ["O", 0.3598, 0.8025, 0.1176], ["Ti", 0.9174, 0.054, 0.2307], ["O", 0.5575, 0.8648, 0.8686], ["O", 0.3246, 0.5139, 0.5348], ["O", 0.7657, 0.8376, 0.6925], ["O", 0.3809, 0.2915, 0.6864], ["O", 0.045, 0.2387, 0.3809], ["Y", 0.0527, 0.6954, 0.3649], ["O", 0.214, 0.5807, 0.0075], ["Ti", 0.5651, 0.031, 0.9385], ["O", 0.2234, 0.1717, 0.7945], ["O", 0.7578, 0.1591, 0.5908], ["Y", 0.0784, 0.7636, 0.9204], ["O", 0.4529, 0.1401, 0.2801], ["O", 0.3363, 0.9563, 0.7532], ["O", 0.4876, 0.5737, 0.3872], ["O", 0.2597, 0.0633, 0.5489], ["O", 0.7357, 0.7811, 0.4119], ["Ti", 0.5917, 0.5239, 0.2487], ["O", 0.5374, 0.3097, 0.4867], ["O", 0.7481, 0.3321, 0.8621], ["O", 0.4446, 0.5779, 0.1028], ["O", 0.8834, 0.4947, 0.9919], ["Ti", 0.8304, 0.7689, 0.5488], ["O", 0.4928, 0.3868, 0.2528], ["O", 0.0412, 0.6115, 0.7749], ["O", 0.8394, 0.9147, 0.2065], ["Ti", 0.7897, 0.1854, 0.96], ["O", 0.2773, 0.318, 0.3919], ["O", 0.1175, 0.7445, 0.1545], ["Ti", 0.8661, 0.4971, 0.1642], ["O", 0.2135, 0.2405, 0.1341], ["O", 0.8971, 0.3537, 0.5727], ["Y", 0.0939, 0.1167, 0.933], ["O", 0.2308, 0.7521, 0.7697], ["O", 0.8751, 0.6102, 0.5477], ["O", 0.0934, 0.3452, 0.9197], ["O", 0.6673, 0.4622, 0.6109], ["O", 0.924, 0.179, 0.8379], ["O", 0.4249, 0.6917, 0.9001], ["Ti", 0.5188, 0.7503, 0.0457], ["O", 0.9013, 0.6378, 0.2269], ["O", 0.0792, 0.9972, 0.2649], ["O", 0.0152, 0.3997, 0.1805], ["O", 0.4305, 0.7539, 0.6052], ["Ti", 0.2814, 0.63, 0.1595], ["O", 0.4241, 0.0555, 0.0532], ["Ti", 0.2466, 0.3379, 0.7857], ["Ti", 0.3554, 0.6626, 0.478], ["Y", 0.9448, 0.4243, 0.7883], ["O", 0.3124, 0.9545, 0.2879], ["Ti", 0.4002, 0.8031, 0.7653], ["Y", 0.1491, 0.9107, 0.6317], ["O", 0.6889, 0.4646, 0.1085], ["Ti", 0.1971, 0.8878, 0.1681], ["O", 0.7388, 0.0419, 0.8882], ["Ti", 0.4202, 0.4054, 0.4201], ["O", 0.5417, 0.4512, 0.8766], ["Ti", 0.7065, 0.4965, 0.9329], ["O", 0.5127, 0.0952, 0.5965], ["O", 0.1821, 0.705, 0.5473], ["Ti", 0.788, 0.4732, 0.5085], ["O", 0.0005, 0.0814, 0.5795], ["O", 0.1293, 0.4099, 0.6813], ["O", 0.3049, 0.5158, 0.7806], ["O", 0.7423, 0.4735, 0.3355], ["O", 0.8735, 0.7888, 0.9273], ["O", 0.266, 0.7005, 0.3289], ["Y", 0.8612, 0.0221, 0.7232], ["O", 0.8231, 0.1309, 0.355], ["O", 0.7774, 0.5852, 0.7982], ["O", 0.6376, 0.1779, 0.0472], ["Ti", 0.9131, 0.1949, 0.5012], ["Y", 0.2299, 0.1265, 0.3609], ["Ti", 0.743, 0.7464, 0.8469], ["O", 0.9152, 0.1398, 0.0825], ["O", 0.5036, 0.1377, 0.8326], ["O", 0.6555, 0.6635, 0.9746], ["O", 0.0633, 0.5068, 0.4214], ["Y", 0.616, 0.1261, 0.4312]]}, "run_times": ["r²SCAN and HSE06 on the channel's crystal in our DFT code (4 atoms): 11 s on 16 vCPUs (Intel Xeon).", "melt and quench of the insulator on the channel with PET-MAD, 10 runs (291 atoms): 898 to 1,803 s each on 16 vCPUs (AMD EPYC, Intel Xeon).", "r²SCAN relaxation of the stack in our DFT code, 10 runs (381 atoms): 363 to 919 s each on 16 vCPUs (AMD EPYC, Intel Xeon).", "melt, quench and vibrations of the glass with PET-MAD, on its energy's gradient, 6 runs (97 atoms): 3,360 to 3,659 s each on 4 vCPUs (AMD EPYC).", "r²SCAN relaxation of the glass in our DFT code, 6 runs (97 atoms): 145 to 357 s each on 16 vCPUs (AMD EPYC).", "levels of the glass in our DFT code, once with HSE06 and twice with dielectric-dependent PBE0, 6 runs (97 atoms): 196 to 452 s each on 16 vCPUs (AMD EPYC, Intel Xeon)."]}